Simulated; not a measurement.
{"subject": "A step of wet etching: the Si–O bond of Si(OH)₂–O in the ring Si(OH)₂O(SiH₂O)₃, attacked in water by HO₂⁻, keeping its O–O bond, with 3 further water molecules", "context": "The cluster is a free molecule that stands for one site of SiO₂, with no lattice to hold it. The etchant is met in the SC-1 clean. Clusters and etchants are crossed systematically, so this needn't be a workable etch, and one step's rate isn't a film's etch rate.", "cluster_smiles": "O[Si:1]1(O)O[SiH2]O[SiH2]O[SiH2][O:2]1", "etchant_smiles": "[O-:3]O", "numbered_atoms": "1 is the centre, 2 leaves it, and 3 or an atom like it attacks. Protons on N, O, S and halogens are free to move, so the names are of the starting forms.", "total_charge": -1, "method": {"search": "A learned potential (OrbMol-v2), with a correction for the solvent that we fitted to DFT, searched at random for the complexes, intermediates and saddles, with protons passing directly or by way of the other molecules. It kept only paths on which the named etchant breaks the named bond, though a water may bind the centre too, and which leave the cluster's other bonds whole. So an attack by another of the molecules, on another bond or on a capping group may be faster. Most of that search ran on a quicker network that we taught to copy the potential, which then refined the lowest. All structures are closed shells, so no path by way of radicals, or of the solid's own electrons and holes, was searched.", "structures_and_vibrations": "B3LYP-D4 in PySCF, in a C-PCM continuum of water with SMD's radii (but at least 2 Å for metals), then converged the lowest candidates, followed each saddle downhill to both its ends by relaxations in short steps, and gave the vibrations, by differences of its forces. Its basis is def2-SVP on H to F, and def2-TZVP on heavier atoms without the main groups' f functions, with diffuse functions on N, chalcogens and halogens. Every structure, vibration and energy here is from DFT or beyond. ", "energies": "Final energies are single points by PySCF, in the def2-TZVPD basis with density fitting, in SMD's continuum of water at 25 °C, with SMD18's radii for Br and I and at least 2 Å for each metal. Elements past Kr have def2's scalar-relativistic core potentials, and there is no other relativity, no spin–orbit coupling and no counterpoise correction. The second continuum is C-PCM, with 1.2 times the van der Waals radii (1.32 Å for H, and at least 2.4 Å for metals) and no surface tensions. The values in a vacuum are on the same structures. There most ions with two or more negative charges don't bind their last electrons, which only the basis holds in. CCSD(T) is a composite estimate of its basis limit in a vacuum, with ωB97M-V's solvation energy added: Hartree–Fock in quadruple zeta, MP2's correlation extrapolated from triple and quadruple zeta (both by PySCF), and Psi4's DLPNO-CCSD(T) less its local MP2 in triple zeta, with its normal cut-offs, but for a tight one on pairs and looser ones on triples. The bases are jun-cc-pV(n+d)Z for H, B to F and Al to Cl, cc-pwCVnZ for the d block, and aug-cc-pwCVnZ less its highest diffuse shell for the heavier p block, with core potentials from Cu on. The d block's outer cores and the heavier p block's d shells are correlated, and other cores are frozen. On 14 small reactions of ours, the local approximation was 0.014 eV (0.6% of their mean size) from canonical CCSD(T) on average, and at most 0.04 eV (3%), and bound every complex a little too weakly.", "charges_and_bond_orders": "Charges, Wiberg's bond orders (both in intrinsic atomic orbitals) and frontier levels are ωB97M-V's in SMD. Atoms are numbered by their lines in that point's own structure, and angles are in degrees.", "free_energies": "A free energy adds to each method's energy the zero-point and thermal terms of a rigid rotor and harmonic oscillator, with Grimme's free-rotor entropy for soft modes, at 1 mol/L. Each state is the lowest arrangement that was found for it, with no symmetry number or entropy of conformers, so values are for one bond. Changes of conformer and of hydrogen bonds, the moves of protons away from an intermediate's centre or within the reactants' and products' complexes, and a metal's uptake of water are all taken to be fast.", "barriers_and_rates": "The barrier is the largest rise in free energy along the path, from the separate reactants, their complex, or any intermediate that is reached before that rise's top. B3LYP-D4, with estimated thermal terms, judges which minima off the path are so reached. But where such a minimum seemed deep enough to raise the barrier, and its way in lay within about 30 kJ/mol of that top, ωB97M-V at 25 °C settles it for all methods. Every method's barrier is along the path that is lowest by ωB97M-V, which needn't be its own lowest. Rates are Eyring's, with no tunnelling or recrossing. The continuum is that of pure water at 25 °C at every temperature, which is a rough stand-in for a hot or concentrated bath, and its own entropy is counted in the energy. Bringing molecules together costs a gas's entropy here, so a barrier from the separate reactants probably grows too fast with temperature, by roughly 15 kJ/mol in 100 K, and these rates give no reliable activation energy."}, "known_errors": "These calculations missed their check against measurements, in every method. On 31 measured rates of molecules in water, ωB97M-V's barriers are 13 kJ/mol (17%) off on average, which is over a hundredfold in rate. It orders 49 of 53 clearly different pairs of molecules' rates rightly, but its differences are about as far off as the measured ones are large. Against 19 etch rates of Si, Ge and their compounds, each taken as one site's barrier, it's 27 kJ/mol (30%) off, and orders only 16 of 21 clear pairs rightly, so it doesn't predict selectivities. Its 22 activation energies are 30 kJ/mol (51%) too low on average. No molecule tested an oxidation, fluoride's attack on Si, or any bond of Si or Ge but Si–O, and nothing tested HfO₂, ZrO₂, a low-k film or any III–V compound but AlN. For Si–O bonds, ωB97M-V's barriers are 13 kJ/mol (19%) too high on average for four methylsiloxanes with H₃O⁺ and OH⁻, but 30 (30%) too low against six etch rates of silica. In our own tests, three new searches in place of the one, with an earlier and less thorough way of following them up, moved 102 barriers by 4 kJ/mol (6%) on average, 13 of them by over 10, and by at most 26. Converging and vibrating the structures again in a triple-zeta basis on every atom moved 21 smaller cases' barriers by 1.2 kJ/mol (1.4%) on average, and by at most 4. The forces leave out the grid's response. Adding it, on a finer grid, moved 34 structures' free energies by 0.3 kJ/mol on average (0.4% of a typical barrier), and by at most 3.", "separate_reactants": {"about": "The zero of every level is the cluster alone at 1 mol/L, and the etchant together with its waters at 1 mol/L, each in the continuum. The etchant's waters are arranged as in a further search, for forms with fewer hydrogen bonds, whose softer vibrations lower the free energy. ", "cluster": {"centre": "Si2", "centre's_charge": 1.97, "centre's_neighbours": [{"atoms": "Si2–O10", "group": "O(Si), which leaves", "length_ang": 1.622, "bond_order": 0.71, "charge": -1.02, "hydrogen_bonds_accepted": 0}, {"atoms": "Si2–O1", "group": "OH", "length_ang": 1.634, "bond_order": 0.75, "charge": -0.91, "hydrogen_bonds_accepted": 0, "angle_from_the_leaving_atom": 105}, {"atoms": "Si2–O3", "group": "OH", "length_ang": 1.631, "bond_order": 0.76, "charge": -0.91, "hydrogen_bonds_accepted": 0, "angle_from_the_leaving_atom": 111}, {"atoms": "Si2–O4", "group": "O(Si)", "length_ang": 1.618, "bond_order": 0.72, "charge": -1.02, "hydrogen_bonds_accepted": 0, "angle_from_the_leaving_atom": 111}], "highest_filled_eV": -10.744, "lowest_empty_eV": 0.69, "imaginary_modes_counted_as_real_per_cm": ["8i"]}, "etchant_with_its_waters": {"molecules": "HO₂⁻ + 3 H₂O", "highest_filled_eV": -8.871, "imaginary_modes_counted_as_real_per_cm": ["54i"]}}, "mechanism": "associative: the centre takes a new group, and the bond breaks afterwards", "lowest_path_found": [{"point": "the reactants' complex", "molecules": "Si₄H₇O₆⁻ + H₂O₂ + 3 H₂O", "free_energy_at_25_C_kJ_per_mol": {"ωB97M-V": -6.1, "PBE0-D3(BJ)": -7.6, "r²SCAN-D4": -11.2, "LC-ωPBE-D3(BJ)": -3.1, "ωB97M-V in C-PCM": -10.2}, "energy_without_thermal_terms_by_ωB97M-V_kJ_per_mol": -86.1, "centre": "Si2", "centre's_charge": 1.9, "centre's_neighbours": [{"atoms": "Si2–O10", "group": "O(Si), which leaves", "length_ang": 1.65, "bond_order": 0.67, "charge": -1.02, "hydrogen_bonds_accepted": 0}, {"atoms": "Si2–O1", "group": "O", "length_ang": 1.586, "bond_order": 0.93, "charge": -1.03, "hydrogen_bonds_accepted": 3, "angle_from_the_leaving_atom": 112}, {"atoms": "Si2–O3", "group": "OH", "length_ang": 1.652, "bond_order": 0.72, "charge": -0.92, "hydrogen_bonds_accepted": 0, "angle_from_the_leaving_atom": 107}, {"atoms": "Si2–O4", "group": "O(Si)", "length_ang": 1.639, "bond_order": 0.68, "charge": -1.02, "hydrogen_bonds_accepted": 0, "angle_from_the_leaving_atom": 107}]}, {"point": "saddle 1", "what": "Between the two ends of its descents, Si2–O11 forms.", "unstable_mode_per_cm": "127i", "that_mode_mostly_changes": ["Si2–O11"], "free_energy_at_25_C_kJ_per_mol": {"ωB97M-V": 38.1, "PBE0-D3(BJ)": 42.6, "r²SCAN-D4": 31.9, "LC-ωPBE-D3(BJ)": 46.4, "ωB97M-V in C-PCM": 30.4}, "energy_without_thermal_terms_by_ωB97M-V_kJ_per_mol": -50.4, "centre": "Si2", "centre's_charge": 1.88, "centre's_neighbours": [{"atoms": "Si2–O10", "group": "O(Si), which leaves", "length_ang": 1.682, "bond_order": 0.62, "charge": -1.03, "hydrogen_bonds_accepted": 0}, {"atoms": "Si2–O1", "group": "OH", "length_ang": 1.648, "bond_order": 0.74, "charge": -0.92, "hydrogen_bonds_accepted": 0, "angle_from_the_leaving_atom": 98}, {"atoms": "Si2–O3", "group": "OH", "length_ang": 1.639, "bond_order": 0.78, "charge": -0.92, "hydrogen_bonds_accepted": 0, "angle_from_the_leaving_atom": 97}, {"atoms": "Si2–O4", "group": "O(Si)", "length_ang": 1.652, "bond_order": 0.66, "charge": -1.01, "hydrogen_bonds_accepted": 0, "angle_from_the_leaving_atom": 100}, {"atoms": "Si2–O11", "group": "O(O)", "length_ang": 2.328, "bond_order": 0.22, "charge": -0.53, "hydrogen_bonds_accepted": 2, "angle_from_the_leaving_atom": 177}]}, {"point": "intermediate 1", "what": "an adduct", "molecules": "Si₄H₉O₈⁻ + 3 H₂O", "free_energy_at_25_C_kJ_per_mol": {"ωB97M-V": 13.9, "PBE0-D3(BJ)": 21.8, "r²SCAN-D4": 12.8, "LC-ωPBE-D3(BJ)": 20.9, "ωB97M-V in C-PCM": 11.3}, "energy_without_thermal_terms_by_ωB97M-V_kJ_per_mol": -80.7, "centre": "Si2", "centre's_charge": 1.86, "centre's_neighbours": [{"atoms": "Si2–O10", "group": "O(Si), which leaves", "length_ang": 1.689, "bond_order": 0.62, "charge": -1.01, "hydrogen_bonds_accepted": 0}, {"atoms": "Si2–O1", "group": "OH", "length_ang": 1.673, "bond_order": 0.71, "charge": -0.92, "hydrogen_bonds_accepted": 0, "angle_from_the_leaving_atom": 115}, {"atoms": "Si2–O3", "group": "OH", "length_ang": 1.687, "bond_order": 0.67, "charge": -0.88, "hydrogen_bonds_accepted": 1, "angle_from_the_leaving_atom": 123}, {"atoms": "Si2–O4", "group": "O(Si)", "length_ang": 1.72, "bond_order": 0.57, "charge": -1.02, "hydrogen_bonds_accepted": 0, "angle_from_the_leaving_atom": 93}, {"atoms": "Si2–O11", "group": "O(O)", "length_ang": 1.855, "bond_order": 0.47, "charge": -0.55, "hydrogen_bonds_accepted": 1, "angle_from_the_leaving_atom": 87}]}, {"point": "saddle 2", "what": "Between the two ends of its descents, Si2–O10 breaks.", "unstable_mode_per_cm": "202i", "that_mode_mostly_changes": ["Si2–O10"], "free_energy_at_25_C_kJ_per_mol": {"ωB97M-V": 51.6, "PBE0-D3(BJ)": 54.9, "r²SCAN-D4": 47.7, "LC-ωPBE-D3(BJ)": 59.6, "ωB97M-V in C-PCM": 46.5}, "energy_without_thermal_terms_by_ωB97M-V_kJ_per_mol": -36.0, "centre": "Si2", "centre's_charge": 1.89, "centre's_neighbours": [{"atoms": "Si2–O10", "group": "O(Si), which leaves", "length_ang": 2.36, "bond_order": 0.21, "charge": -1.05, "hydrogen_bonds_accepted": 1}, {"atoms": "Si2–O1", "group": "OH", "length_ang": 1.642, "bond_order": 0.77, "charge": -0.91, "hydrogen_bonds_accepted": 0, "angle_from_the_leaving_atom": 77}, {"atoms": "Si2–O3", "group": "OH", "length_ang": 1.641, "bond_order": 0.74, "charge": -0.89, "hydrogen_bonds_accepted": 1, "angle_from_the_leaving_atom": 84}, {"atoms": "Si2–O4", "group": "O(Si)", "length_ang": 1.64, "bond_order": 0.68, "charge": -1.01, "hydrogen_bonds_accepted": 0, "angle_from_the_leaving_atom": 85}, {"atoms": "Si2–O11", "group": "O(O)", "length_ang": 1.71, "bond_order": 0.6, "charge": -0.59, "hydrogen_bonds_accepted": 0, "angle_from_the_leaving_atom": 176}]}, {"point": "the products' complex", "molecules": "Si₄H₉O₈⁻ + 3 H₂O", "free_energy_at_25_C_kJ_per_mol": {"ωB97M-V": 13.6, "PBE0-D3(BJ)": 6.8, "r²SCAN-D4": -0.2, "LC-ωPBE-D3(BJ)": 18.1, "ωB97M-V in C-PCM": 5.9}, "energy_without_thermal_terms_by_ωB97M-V_kJ_per_mol": -62.7, "centre": "Si2", "centre's_charge": 1.93, "centre's_neighbours": [{"atoms": "Si2–O10", "group": "O(Si), which leaves", "length_ang": 3.547, "bond_order": 0, "charge": -1.04, "hydrogen_bonds_accepted": 2}, {"atoms": "Si2–O1", "group": "OH", "length_ang": 1.615, "bond_order": 0.8, "charge": -0.94, "hydrogen_bonds_accepted": 1}, {"atoms": "Si2–O3", "group": "OH", "length_ang": 1.62, "bond_order": 0.8, "charge": -0.93, "hydrogen_bonds_accepted": 0}, {"atoms": "Si2–O4", "group": "O(Si)", "length_ang": 1.626, "bond_order": 0.71, "charge": -1.01, "hydrogen_bonds_accepted": 0}, {"atoms": "Si2–O11", "group": "O(O)", "length_ang": 1.684, "bond_order": 0.64, "charge": -0.58, "hydrogen_bonds_accepted": 0}], "imaginary_modes_counted_as_real_per_cm": ["7i"]}], "barrier": {"at_25_C_kJ_per_mol": {"ωB97M-V": 57.7, "PBE0-D3(BJ)": 62.5, "r²SCAN-D4": 58.9, "LC-ωPBE-D3(BJ)": 62.7, "ωB97M-V in C-PCM": 56.8}, "range_over_the_methods_kJ_per_mol": 5.9, "that_range_as_percent_of_ωB97M-V's_barrier": 10, "by_ωB97M-V_it_runs": "from the reactants' complex to saddle 2", "its_parts_by_ωB97M-V_kJ_per_mol": {"energy_in_a_vacuum": 44.1, "the_continuum": 6.0, "zero_point_energy": 0.7, "thermal_enthalpy": -4.6, "minus_T_times_entropy": 11.5}, "the_same_rise_by_the_structures'_B3LYP-D4_kJ_per_mol": 75.3}, "rates": [{"celsius": 25, "barrier_by_ωB97M-V_kJ_per_mol": 57.7, "log10_of_the_rate_per_second_with_1_mol_per_L_of_etchant": {"ωB97M-V": 2.7, "PBE0-D3(BJ)": 1.8, "r²SCAN-D4": 2.5, "LC-ωPBE-D3(BJ)": 1.8, "ωB97M-V in C-PCM": 2.8}, "log10_of_the_dilute_rate_constant_from_the_separate_reactants_by_ωB97M-V_L_per_mol_s": 3.8}, {"celsius": 80, "barrier_by_ωB97M-V_kJ_per_mol": 64.9, "log10_of_the_rate_per_second_with_1_mol_per_L_of_etchant": {"ωB97M-V": 3.3, "PBE0-D3(BJ)": 2.8, "r²SCAN-D4": 3.8, "LC-ωPBE-D3(BJ)": 2.1, "ωB97M-V in C-PCM": 4.0}}], "net_reaction": {"about": "That bond's reaction with the neutral reagent, between separate molecules in the continuum with no explicit water, each at 1 mol/L but for water, which is pure. Against eight measured equilibria, ωB97M-V's net reactions are 28 kJ/mol (109%) too favourable for the four in which HF replaces a borate's OH, and 6 (47%) off on average for the rest.", "smiles": "OO + O[Si]1(O)O[SiH2]O[SiH2]O[SiH2]O1 >> OO[Si](O)(O)O[SiH2]O[SiH2]O[SiH2]O", "free_energy_at_25_C_kJ_per_mol": {"ωB97M-V": 51.2, "PBE0-D3(BJ)": 50.0, "r²SCAN-D4": 45.3, "LC-ωPBE-D3(BJ)": 54.9, "CCSD(T)": 54.1, "ωB97M-V in C-PCM": 51.6}, "energy_without_thermal_terms_by_ωB97M-V_kJ_per_mol": 6.7}, "starts_in_the_search": 9384, "series": ["Si(OH)₂ in a ring of O and SiH₂, in which what changes is the ring's size", "Si(OH)₂–O in the ring Si(OH)₂O(SiH₂O)₃ with each etchant"], "structures_ang": {"the separate cluster": ["O -2.211 0.746 1.467", "Si -0.635 1.121 1.252", "O -0.137 2.342 2.213", "O -0.339 1.629 -0.256", "Si 0.154 1.433 -1.803", "O 0.907 -0.010 -1.973", "Si 0.904 -1.643 -1.851", "O 0.409 -2.089 -0.355", "Si 0.445 -1.830 1.262", "O 0.181 -0.243 1.573", "H -2.886 1.430 1.338", "H -0.275 2.275 3.170", "H -1.032 1.480 -2.681", "H 1.126 2.494 -2.123", "H -0.047 -2.215 -2.824", "H 2.286 -2.110 -2.078", "H 1.777 -2.171 1.799", "H -0.627 -2.641 1.869"], "the reactants' complex": ["O 1.606 0.742 0.108", "Si 1.496 -0.816 -0.170", "O 2.953 -1.593 -0.167", "O 0.886 -1.176 -1.648", "Si -0.361 -1.423 -2.663", "O -1.756 -1.670 -1.836", "Si -2.840 -1.252 -0.690", "O -2.084 -1.026 0.756", "Si -0.895 -1.686 1.692", "O 0.542 -1.581 0.938", "O 0.160 2.340 -1.335", "O -1.111 1.652 -1.339", "O 4.008 1.899 0.261", "O 0.569 1.876 2.252", "O -1.951 1.944 1.231", "H 0.753 1.708 -0.805", "H 3.598 -1.311 0.498", "H -0.097 -2.656 -3.432", "H -0.513 -0.263 -3.563", "H -3.511 0.014 -1.036", "H -3.800 -2.366 -0.563", "H -0.875 -0.921 2.953", "H -1.195 -3.114 1.922", "H -1.461 1.834 -0.425", "H 4.440 1.745 -0.591", "H 3.116 1.460 0.176", "H 0.652 1.269 3.002", "H 0.997 1.402 1.477", "H -2.263 1.027 1.320", "H -1.063 1.941 1.676"], "saddle 1": ["O 1.381 -1.221 -0.287", "Si 0.567 -0.071 -1.142", "O -0.228 -0.425 -2.531", "O 0.004 1.165 -0.202", "Si 0.076 1.632 1.358", "O 1.642 1.813 1.823", "Si 3.209 1.380 1.642", "O 3.648 1.436 0.069", "Si 3.462 0.890 -1.472", "O 1.897 0.680 -1.847", "O -1.341 -1.061 -0.249", "O -1.953 -1.942 -1.241", "O -4.542 -0.973 -1.190", "O -0.274 -2.636 1.491", "O -3.168 0.700 0.476", "H 0.887 -1.780 0.350", "H -1.007 -1.007 -2.371", "H -0.539 0.622 2.243", "H -0.590 2.942 1.480", "H 4.032 2.360 2.377", "H 3.402 0.009 2.163", "H 4.021 1.921 -2.370", "H 4.213 -0.380 -1.601", "H -2.896 -1.637 -1.267", "H -4.787 -0.524 -2.013", "H -4.234 -0.254 -0.584", "H -0.834 -2.041 0.892", "H -0.259 -2.189 2.350", "H -2.429 0.056 0.242", "H -3.362 0.533 1.410"], "intermediate 1": ["O 1.145 -2.902 1.173", "Si 0.626 -1.340 0.873", "O 1.482 -0.001 1.437", "O 1.445 -1.292 -0.639", "Si 2.442 -0.489 -1.614", "O 1.600 0.586 -2.546", "Si 0.111 1.132 -2.931", "O -1.019 0.486 -1.917", "Si -1.487 -0.992 -1.336", "O -0.902 -1.210 0.165", "O -0.240 -1.242 2.510", "O -1.331 -2.193 2.610", "O -1.647 1.094 2.605", "O -1.457 2.476 0.224", "O 1.357 2.584 0.352", "H 0.814 -3.262 2.008", "H 1.290 0.254 2.352", "H 3.089 -1.445 -2.541", "H 3.467 0.285 -0.878", "H 0.057 2.595 -2.769", "H -0.199 0.725 -4.318", "H -2.959 -0.971 -1.237", "H -1.025 -2.035 -2.277", "H -1.811 -2.023 1.773", "H -2.553 0.831 2.822", "H -1.131 0.246 2.592", "H -1.563 1.937 1.045", "H -1.462 1.835 -0.508", "H 0.379 2.660 0.284", "H 1.482 1.671 0.687"], "saddle 2": ["O 1.336 -0.317 -2.610", "Si 0.230 -0.042 -1.427", "O -0.219 -1.253 -0.416", "O 0.107 1.480 -0.827", "Si -0.758 2.372 0.237", "O -0.426 1.874 1.767", "Si 0.871 1.395 2.663", "O 2.251 1.641 1.827", "Si 3.002 1.133 0.422", "O 2.263 -0.125 -0.233", "O -1.186 0.079 -2.379", "O -1.454 -1.154 -3.100", "O -3.712 -1.818 -1.780", "O 1.800 -2.290 1.094", "O -2.710 -1.260 0.704", "H 2.214 -0.386 -2.193", "H 0.447 -1.677 0.180", "H -2.208 2.191 0.025", "H -0.346 3.778 0.065", "H 0.915 2.218 3.887", "H 0.699 -0.037 2.985", "H 4.397 0.813 0.833", "H 3.039 2.325 -0.467", "H -2.289 -1.461 -2.647", "H -3.441 -1.639 -0.844", "H -3.932 -2.762 -1.805", "H 1.662 -2.056 2.024", "H 2.150 -1.448 0.659", "H -2.916 -0.357 0.990", "H -1.784 -1.218 0.364"], "the products' complex": ["O 1.201 -0.440 0.623", "Si 1.110 -0.606 -0.981", "O 2.586 -0.712 -1.640", "O 0.265 -1.909 -1.461", "Si -1.179 -2.678 -1.549", "O -2.403 -1.595 -1.516", "Si -3.355 -0.577 -0.648", "O -3.148 -0.817 0.950", "Si -2.077 -0.680 2.220", "O -0.821 0.247 1.869", "O 0.198 0.637 -1.660", "O 0.797 1.917 -1.307", "O -0.857 2.557 0.646", "O 3.135 1.191 1.661", "O 4.498 0.902 -0.689", "H 0.322 -0.176 1.168", "H 2.731 2.066 1.767", "H -1.296 -3.591 -0.392", "H -1.235 -3.400 -2.833", "H -4.762 -0.880 -0.981", "H -3.001 0.809 -1.017", "H -2.886 -0.139 3.344", "H -1.668 -2.076 2.544", "H 0.179 2.217 -0.568", "H 3.312 -0.108 -1.317", "H -1.740 2.687 0.268", "H 2.401 0.611 1.338", "H 4.087 1.118 0.187", "H 4.518 1.741 -1.174", "H -0.911 1.682 1.148"]}, "run_times": ["search by a learned potential (OrbMol-v2) plus a model of solvation (30 atoms): 565 s on 32 vCPUs (AMD EPYC).", "convergence of saddles, with the descents to their ends, by B3LYP-D4 in C-PCM water, in PySCF, 2 runs (30 atoms): 1,006 to 1,178 s each on 16 vCPUs (AMD EPYC, Intel Xeon).", "relaxation of the lowest candidates by B3LYP-D4 in C-PCM water, in PySCF, 3 runs (30 atoms): 676 to 837 s each on 16 vCPUs (AMD EPYC, Intel Xeon).", "vibrations by B3LYP-D4 in C-PCM water, in PySCF, 5 runs (30 atoms): 833 to 1,345 s each on 32 vCPUs (AMD EPYC, Intel Xeon).", "search by a learned potential (OrbMol-v2) plus a model of solvation, 3 runs (12 to 22 atoms): 283 to 336 s each on 16 vCPUs (AMD EPYC, Intel Xeon).", "relaxation of the lowest candidates by B3LYP-D4 in C-PCM water, in PySCF, 2 runs (18 to 22 atoms): 342 to 425 s each on 8 vCPUs (AMD EPYC, Intel Xeon).", "vibrations by B3LYP-D4 in C-PCM water, in PySCF, 2 runs (18 to 22 atoms): 242 to 909 s each on 16 vCPUs (AMD EPYC).", "relaxation of the lowest candidates by B3LYP-D4 in C-PCM water, in PySCF, 2 runs (4 to 12 atoms): 19 to 139 s each on 4 vCPUs (AMD EPYC).", "vibrations by B3LYP-D4 in C-PCM water, in PySCF, 2 runs (4 to 12 atoms): 13 to 170 s each on 4 vCPUs (AMD EPYC).", "search by a learned potential (OrbMol-v2) plus a model of solvation (4 atoms): 60 s on 4 vCPUs (AMD EPYC).", "def2-TZVPD single points in PySCF, in four functionals in SMD water, and in ωB97M-V also in C-PCM and a vacuum, 5 runs (30 atoms): 819 to 1,554 s each on 8 vCPUs (AMD EPYC, Intel Xeon).", "def2-TZVPD single points in PySCF, in four functionals in SMD water, and in ωB97M-V also in C-PCM and a vacuum, 4 runs (4 to 22 atoms): 22 to 803 s each on 4 vCPUs (AMD EPYC, Intel Xeon)."]}